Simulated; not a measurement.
{"formula": "Eu4N2HBr", "space_group": "R-3m", "property": "electric field gradients and quadrupole couplings", "method": {"name": "r²SCAN", "program": "dft", "known_error": "In our tests on 74 crystals, none a known magnet or with a U, 83 quadrupole couplings lay typically 10% from the measured ones, but small ones can be far off, and in four salts with nearly degenerate d orbitals Fe's Mössbauer splittings were mostly 1.6 to 3 times too large."}, "notes": ["The gradients are for atoms at rest. Vzz is the tensor's principal value of largest size. A coupling is the size of eQVzz/h, for the isotope's tabulated quadrupole moment Q (Stone, IAEA, INDC(NDS)-0833, 2021). A site's number counts its element's sites in the structure's order.", "Spin–orbit coupling is left out, which can move the gradients at and beside Eu. In our tests it moved some heavy elements' by next to nothing, and Bi's in Bi₂Se₃ by over half.", "We haven't compared a gradient at Eu with measurement, so the known error doesn't cover it.", "The gradients are those of the magnetic state, whose order, uneven filling of the orbitals or slight distortion can give a site a gradient or an asymmetry that the structure's symmetry forbids. Where it makes a site's atoms differ, the largest is given. An NQR line leaves out the hyperfine field of that order, which would split it.", "Our tests had no ²H, and no ¹⁴N in a molecule. Where water or a CH₃, NH₃ or NH₄ group turns, a measured coupling is an average, and can be far smaller.", "The remaining notes are on the crystal's structure and ground state.", "r²SCAN can make the volume of a compound of divalent Eu 5% too small.", "r²SCAN can choose the wrong magnetic order in a metal."], "caution": "The crystal's structure or ground state is in some doubt; see the notes after the results.", "values": {"sites": {"Eu1": {"Vzz_1e21_V_per_m2": 2.94, "asymmetry": 0.0, "isotope": "151Eu", "quadrupole_coupling_size_MHz": 64.3, "highest_NQR_line_MHz": 19.3}, "Eu2": {"Vzz_1e21_V_per_m2": 4.4, "asymmetry": 0.0, "isotope": "151Eu", "quadrupole_coupling_size_MHz": 96.0, "highest_NQR_line_MHz": 28.8}, "N": {"Vzz_1e21_V_per_m2": 0.68, "asymmetry": 0.0, "isotope": "14N", "quadrupole_coupling_size_MHz": 0.335, "highest_NQR_line_MHz": 0.251}, "H": {"Vzz_1e21_V_per_m2": 0.02}, "Br": {"Vzz_1e21_V_per_m2": 10.2, "asymmetry": 0.0, "Vzz_axis": "along c", "isotope": "79Br", "quadrupole_coupling_size_MHz": 76.5, "highest_NQR_line_MHz": 38.2}}}, "structure": {"cell": {"a": 3.705, "c": 39.972}, "sites": [["Eu", "6c", 0, 0, 0.1082], ["Eu", "6c", 0, 0, 0.374], ["N", "6c", 0, 0, 0.2577], ["H", "3a", 0, 0, 0], ["Br", "3b", 0, 0, 0.5]], "relaxed_in": "r²SCAN", "starting_structure": "a calculated one, made by putting other elements into a structure from the Materials Project or the Crystallography Open Database and relaxing it with the learned potential PET-OMat"}, "ground_state": {"method": "r²SCAN", "program": "dft", "energy_above_hull_meV_per_atom": 5, "magnetic_order": "ferromagnetic", "kind_of_order_is_decided_in_this_method": false}, "notes_on_the_results": {"notes": ["By Löwdin's projections, Br's p orbital along the axis of Vzz holds 1.71 electrons, and the two across it 1.79 each on average. These counts move charge from anions to cations, so they compare only between sites with like neighbours, and to about 0.03 electron. In our tests an imbalance of under 0.2 electron followed the gradient poorly.", "At Eu1, Eu2, N and H, a coarser mesh of k-points may change the gradient by up to a quarter, or by 0.04 × 10²¹ V/m² where it is small.", "At H the asymmetry comes out as 0.00, and 2H's coupling and highest NQR line as 0.0016 and 0.0012 MHz. Only Vzz is given as a value, and it shows only that the gradient is near zero, since in a metal so small a one may be mostly the k-mesh's noise.", "The remaining notes are on the crystal's structure and ground state.", "The magnetic order is undecided, since the lowest states are too close to rank with confidence.", "r²SCAN puts europium's filled 4f states too high, which often closes a gap, and then makes its magnetic order unreliable. In that functional the crystal's electrons nearly fill whole bands, so the real one may well be a semiconductor."]}, "run_times": {"this_property": ["r²SCAN single point with electric field gradients, 2 runs (8 atoms, spin-polarised): 48 s (1,568 k-points) and 2.4 min (3,125 k-points) on 16 vCPUs (Intel Xeon).", "r²SCAN single point (8 atoms, 722 k-points, spin-polarised): 58 s on 16 vCPUs (Intel Xeon).", "Together these used 66 vCPU-minutes."]}}